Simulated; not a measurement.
{"formula": "KF3", "space_group": "P2_12_12_1", "property": "band gap", "method": {"name": "HSE06, without phonons or spin–orbit coupling, but for the values that name the coupling", "program": "dft"}, "notes": ["HSE06's band edges were sought on its k-mesh, at points where the ground state's bands lie at or near their edges, and where its own levels pointed to a narrower gap. So a place that symmetry doesn't fix is usually taken from those bands, and is only rough.", "Coordinates of k are in the reciprocal axes of the conventional cell.", "The remaining notes are on the crystal's structure and ground state.", "DFT overbinds the F₃⁻ ion. In our test of the free ion, F⁻ and F₂ bind by 1.03 eV in CCSD(T), but by 1.76 in r²SCAN and 1.24 in HSE06. So a crystal that holds it can seem more stable than it is, by about that difference for each ion. In our tests on three salts of Br₃⁻ and I₃⁻, which are measured from the solid halogens, r²SCAN and HSE06 differed by under 0.1 eV, against 0.6 to 0.7 for those of F₃⁻."], "caution": "The crystal's structure or ground state is in some doubt; see the notes after the results.", "values": {"band_gap_eV": 4.36, "gap_type": "direct", "valence_top_at": "near k = (0.28, 0, 0)", "conduction_bottom_at": "near k = (0.28, 0, 0)", "least_direct_gap_eV": 4.36, "band_gap_with_spin_orbit_eV": 4.36}, "structure": {"cell": {"a": 4.302, "b": 6.695, "c": 8.783}, "sites": [["K", "4a", 0.1431, 0.0277, 0.1331], ["F", "4a", 0.0256, 0.6336, 0.0804], ["F", "4a", 0.0974, 0.2107, 0.8448], ["F", "4a", 0.1971, 0.5362, 0.6221]], "relaxed_in": "r²SCAN", "starting_structure": "a guess, made by putting other elements into another crystal's structure, and relaxing or resizing it with learned potentials"}, "ground_state": {"method": "r²SCAN", "program": "dft", "energy_above_hull_meV_per_atom": 8, "band_gap_eV": 2.81, "magnetic_order": "none"}, "notes_on_the_results": {"notes": ["Spin–orbit coupling doesn't change the gap in r²SCAN on this structure, and so is taken not to change HSE06's.", "The remaining notes are on the crystal's structure and ground state.", "The crystal lies 8 meV per atom above another structure of this formula, one built by analogy with a form of CsBr₃, in space group Pnma."], "on_the_method": {"known_error": "In our tests on ten ionic halides to which it gave 4 to 6 eV, HSE06 was 1.1 to 2.6 eV narrower than the measured band gap."}}, "run_times": {"this_property": ["HSE06 single point with band energies (16 atoms, 54 k-points, bands at 8 k-points): 15 s on 16 vCPUs (AMD EPYC).", "r²SCAN+SOC single point with band energies (16 atoms, 40 k-points, with a search for the band edges over many further k-points): 97 s on 16 vCPUs (Intel Xeon).", "Together these used 30 vCPU-minutes.", "Of these, the runs added for a study of the band edges with spin–orbit coupling (methods run: r²SCAN+SOC) used 26 vCPU-minutes.", "A calculation may also rest on runs that weren't added for it."]}}